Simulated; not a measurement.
{"formula": "CaPd4Ag2", "space_group": "I4/mmm", "property": "Bader charges", "method": {"name": "r²SCAN, with Bader's analysis of the density", "program": "our DFT code", "known_error": "In our tests on over 100 crystals, our DFT code's and VASP's mean charges of an element differed by 0.01 e in the median, and by about 0.3 e at most, in perchlorates, where our DFT code's match a calculation with all the electrons."}, "notes": ["A Bader charge is not an oxidation state: in a salt it's usually smaller, and in an alloy it also counts how the atoms share the space.", "Our own script averages the atoms' charges, and gives any maximum of the density on a bond between two like atoms of a non-metal or metalloid to those atoms.", "Electrons between the atoms, as in an electride, count as an atom's unless the density has a maximum there."], "values": {"mean_charges_e": {"Ca": 1.42, "Pd": -0.36, "Ag": 0.02}, "mean_basin_volumes_Å3": {"Ca": 13.2, "Pd": 19.4, "Ag": 16.6}}, "structure": {"cell": {"a": 6.815, "c": 5.336}, "sites": [["Ca", "2a", 0, 0, 0], ["Pd", "8h", 0.3008, 0.3008, 0], ["Ag", "4d", 0, 0.5, 0.25]], "relaxed_in": "r²SCAN", "starting_structure": "a calculated one from the Alexandria database"}, "ground_state": {"method": "r²SCAN", "program": "our DFT code", "energy_above_hull_meV_per_atom": 70, "magnetic_order": "none"}, "run_times": {"this_property": ["Our DFT code, r²SCAN single point with Bader charges (7 atoms, 9×9×9 k-mesh): 13 s on 4 vCPUs (AMD EPYC)."]}}